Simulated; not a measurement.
{"material": "amorphous As₂₀Se₈₀", "family": "infrared chalcogenide glasses", "design": {"base": "Se", "second": "As", "second_percent": 20, "third": null, "third_percent": 0, "fourth": null, "fourth_percent": 0}, "nominal_atomic_percent": {"As": 20.0, "Se": 80.0}, "method": "A learned potential (a NEP) cooled 6 melts of about 100 atoms (starting temperature 1200 K) at 0.7 K/ps, under 0.3 GPa, and another, PET-MAD, annealed them. r²SCAN+rVV10 then relaxed each glass's atoms and volume at 0 K. The melts were cooled under a load, which was chosen to bring six trial glasses near their measured densities. So fast a quench leaves more disorder than a real glass has, and the composition may really crystallise or unmix. VASP then calculated the cells in r²SCAN+rVV10 at one k-point, without spin. A cell counts as relaxed if no force is over 0.15 eV/Å. A learned potential proposes how the ions follow a strain or a field, and directions in which it slides are pinned. That can leave one cell's modulus a fifth too high. The moduli are Voigt's averages, an upper bound. Neighbours are counted within 0.4 Å of the sum of their covalent radii but not across four-membered rings, and their means are over the atoms. The mean bond length averages each kind of bond's median. The formation energy is from the elements' crystals and molecules, whose runs had their own cutoff and k-meshes, with no correction. The electrons' responses are plain r²SCAN's. The spectrum is of independent electrons on a finer mesh, with the empty bands raised by HSE06's shift. Tauc's line is fitted where α is 100,000 to 400,000 per cm. The index is at 1550 nm, from that spectrum alone. The index leaves out the defects' absorption, below the Tauc gap or under 0.25 eV in r²SCAN. A nearly gapless cell's index can be a fifth from the others'.", "check_against_measurements": {"summary": "Against measurements on chalcogenide films and glasses, this method's mean error, and its root-mean-square error in a change, were: density 3% low and 4% (32 cases, and 1 with no value); Young's modulus 14% low and 20% (32 cases); index 7% high and 11% (18 cases); dielectric constant κ 4% high and 24% (8 cases, and 2 with no value); Tauc gap 22% low and 29% (27 cases). Over amorphous materials of all sorts, they were 1% high and 2% for 50 bond lengths, and 1% high and 13% for 53 coordination numbers. Between like materials the Tauc gap did no better than predicting no change. There were too few cases to judge dielectric constant κ. No formation energy or thermal conductivity was compared.", "properties": {"density": {"bar": "met", "least_change_taken_as_resolved": "10%"}, "Young's modulus": {"bar": "missed, with an error in a change of 20%, against a bar of 13% and 44% for predicting no change", "least_change_taken_as_resolved": "22%"}, "refractive index": {"bar": "missed, with an error in a change of 11%, against a bar of 3.5% and 22% for predicting no change", "least_change_taken_as_resolved": "13%"}, "mean bond length": {"bar": "missed, with an error in a change of 2.7% among films, against a bar of 2% and 22% for predicting no change", "least_change_taken_as_resolved": "4%"}, "mean coordination number": {"bar": "missed, with an error in a change of 13% (15% among films), against a bar of 10% and 69% for predicting no change", "least_change_taken_as_resolved": "17%"}}, "failed": {"Tauc gap, between like materials": "an error in a change of 29%, against a bar of 9% and 24% for predicting no change"}}, "remarks": ["Tauc's line is fitted to the cells' mean r²SCAN spectrum of independent electrons, raised by that much, where α is 100,000 to 400,000 cm⁻¹."], "density_g_per_cm3": {"mean": 4.279, "standard_error": 0.018, "cells": 6}, "youngs_modulus_gpa": {"mean": 12.311, "standard_error": 0.371, "cells": 6}, "refractive_index": {"mean": 2.728, "standard_error": 0.01, "cells": 4}, "static_dielectric_constant": {"mean": 9.562, "standard_error": 0.299, "cells": 4}, "tauc_gap_ev": {"mean": 1.523, "standard_error": 0.04, "cells": 4}, "mean_coordination": {"mean": 2.2, "standard_error": 0.005, "cells": 6}, "mean_bond_length_angstrom": {"mean": 2.396, "standard_error": 0.002, "cells": 6}, "formation_energy_ev_per_atom": {"mean": 0.031, "standard_error": 0.002, "cells": 6}, "reuss_lower_bound_on_youngs_modulus_gpa": 10.898, "neighbours": {"As": {"Se": {"number": 3.0, "median_distance_angstrom": 2.43}}, "Se": {"As": {"number": 0.75, "median_distance_angstrom": 2.43}, "Se": {"number": 1.25, "median_distance_angstrom": 2.355}}}, "spectrum": {"note": "Near and below the gap it includes the defect states that so fast a quench leaves.", "photon_energy_ev": [0.5, 1.0, 1.5, 2.0, 2.5, 3.0, 3.5, 4.0, 4.5], "epsilon_2": [0.0, 0.0, 0.141, 1.356, 4.67, 6.938, 8.371, 9.035, 8.605]}, "notes_on_the_results": {"remarks": ["HSE06's highest filled and lowest empty levels at Γ, which may be a defect's, lie 1.75, 1.17, 1.80, 1.74 eV apart in the cells. It puts the six levels on each side of the gap 0.58 eV further apart, on average, than r²SCAN does.", "The cells' own indices are 2.740, 2.742, 2.733, 2.697, and those cells' mean density is 4.292 g/cm³."]}, "run_times": ["melt and quench on a learned NEP in LAMMPS, and an anneal on PET-MAD-S 1.6, 6 runs (100 atoms): 1,060 to 1,112 s each on 4 vCPUs (AMD EPYC).", "r²SCAN+rVV10 relaxation in VASP, 6 runs (100 atoms): 702 to 1,807 s each on 16 vCPUs (AMD EPYC).", "r²SCAN response to a field in VASP, 4 runs (100 atoms): 1,516 to 2,771 s each on 16 vCPUs (AMD EPYC).", "r²SCAN+rVV10 force constants in VASP, 4 runs (100 atoms): 641 to 797 s each on 16 vCPUs (AMD EPYC, Intel Xeon).", "r²SCAN+rVV10 elastic constants in VASP, 6 runs (100 atoms): 670 to 1,295 s each on 16 vCPUs (AMD EPYC, Intel Xeon).", "HSE06 levels in VASP, 4 runs (100 atoms): 217 to 262 s each on 16 vCPUs (AMD EPYC).", "r²SCAN optical spectrum in VASP, 4 runs (100 atoms): 428 to 888 s each on 16 vCPUs (AMD EPYC)."]}